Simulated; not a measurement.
{"formula": "Mn4Zn5", "space_group": "I4/mmm", "property": "orbital make-up of the electronic states", "method": {"name": "r²SCAN, with Löwdin's projections of the states", "program": "our DFT code", "known_error": "In our tests on 61 crystals, our DFT code and VASP agreed within 0.05 eV on a centre and 1 point on a share nine times in ten, but another choice of orbitals often changes a share by 10 to 60% of itself, and typically moves a centre by 0.1 eV, or by 0.3 for an early metal's d and 0.7 for a metal's p."}, "notes": ["Our DFT code projects the states on free atoms' orbitals, made orthogonal by Löwdin's method, and our own script averages over energy, so counts and shares are approximate.", "A shell's centre is the mean energy of the middle 80% of its filled states, over all its element's atoms, and its marks are the means around their 10% and 90% points. Its count includes its share of the bonds, so a formally empty shell has one too.", "In our tests against measurement (in arXiv:1505.05245 and arXiv:2007.11150), r²SCAN put the d states of Zn and Cd 1.6 to 3.2 eV too high.", "Energies are from the Fermi level, and states are counted down to −12 eV, or −17 for Zn 3d. A shell may have gaps between its marks, so its centre is a mean and needn't be a level. Weight in a distant band can pull a mark far out, and the centre too.", "Densities of states are of both spins, and are converged to about 5%, except beside narrow peaks and in dips. Those at the Fermi level are averaged over about 0.1 eV, so beside a steep edge they take in its tail.", "The rest of the states lies in shells that aren't named, such as most elements' outer s, or in no orbital, as between the atoms. Most metals' empty p shells aren't projected on, so their neighbours' counts and shares take in part of that weight.", "The remaining notes are on the crystal's structure and ground state.", "r²SCAN can give a metal moments that are too large, or that the real one lacks, and can choose the wrong order.", "r²SCAN's large moments on Mn made several metals' volumes over 5% too large in our tests."], "structure": {"cell": {"a": 8.143, "c": 3.826}, "sites": [["Mn", "8i", 0.331, 0, 0], ["Zn", "2a", 0, 0, 0], ["Zn", "8h", 0.3348, 0.3348, 0]], "relaxed_in": "r²SCAN", "starting_structure": "a calculated one from the Alexandria database"}, "values": {"filled_shells": {"Mn 3d": {"electrons_per_atom": 5.7, "centre_eV": -3.32, "lower_mark_eV": -4.6, "upper_mark_eV": -1.2}, "Zn 3d": {"electrons_per_atom": 10.0, "centre_eV": -7.71, "lower_mark_eV": -8.2, "upper_mark_eV": -7.2}}, "states_at_the_fermi_level_per_eV_per_atom": 0.4, "mean_states_per_eV_per_atom_in_ranges_from_the_fermi_level": {"−1.5 to 0 eV": 0.44, "−0.3 to 0 eV": 0.43, "0 to 0.3 eV": 0.4, "0 to 1.5 eV": 0.78}, "shares_at_the_fermi_level_percent": {"Mn 3d": 64, "Zn 3d": 1, "the rest": 35}, "states_at_the_fermi_level_per_eV_per_atom_of_its_element": {"Mn 3d": 0.57, "Zn 3d": 0.008}}, "ground_state": {"method": "r²SCAN", "program": "our DFT code", "energy_above_hull_meV_per_atom": 20, "magnetic_order": "antiferromagnetic"}, "notes_on_the_results": {"notes": ["Within 1.5 eV of the Fermi level the density of states, per eV and atom and averaged over about 0.1 eV, is highest (1.49) at +1.25 eV. It stays above half of that from +0.73 to +1.48 eV. Within 1.5 eV of the Fermi level it is lowest (0.35) at −0.60 eV."]}, "run_times": {"this_property": ["Our DFT code, r²SCAN single point with density of states (9 atoms, 10×10×10 k-mesh, 19×19×19 k-mesh for the density of states, spin-polarised): 93 s on 16 vCPUs (AMD EPYC)."]}}